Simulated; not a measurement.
{"formula": "YAg6Zn6", "space_group": "Immm", "property": "electric field gradients and quadrupole couplings", "method": {"name": "r²SCAN", "program": "dft", "known_error": "In our tests on 74 crystals, 83 quadrupole couplings of various elements lay typically 10% from the measured ones, and within 25% four times in five, though small ones can be far off."}, "notes": ["The gradients are for atoms at rest. Vzz is the tensor's principal value of largest size. A coupling is the size of eQVzz/h, for the isotope's tabulated quadrupole moment Q (Stone, IAEA, INDC(NDS)-0833, 2021). A site's number counts its element's sites in the structure's order."], "caution": "Some of these results are doubtful; see the notes after them.", "structure": {"cell": {"a": 5.103, "b": 9.136, "c": 9.234}, "sites": [["Y", "2a", 0, 0, 0], ["Ag", "4g", 0, 0.3486, 0], ["Ag", "4h", 0, 0.3023, 0.5], ["Ag", "4i", 0, 0, 0.3477], ["Zn", "4j", 0.5, 0, 0.2263], ["Zn", "8k", 0.25, 0.25, 0.25]], "relaxed_in": "r²SCAN", "starting_structure": "a calculated one from the Open Quantum Materials Database"}, "values": {"sites": {"Y": {"Vzz_1e21_V_per_m2": -1.88, "asymmetry": 0.06}, "Ag1": {"Vzz_1e21_V_per_m2": -2.07, "asymmetry": 0.24}, "Ag2": {"Vzz_1e21_V_per_m2": -5.25, "asymmetry": 0.11}, "Ag3": {"Vzz_1e21_V_per_m2": 1.85, "asymmetry": 0.44}, "Zn1": {"Vzz_1e21_V_per_m2": -1.32, "asymmetry": 0.08, "Vzz_axis": "along b", "isotope": "67Zn", "quadrupole_coupling_size_MHz": 3.88, "highest_NQR_line_MHz": 1.16}, "Zn2": {"Vzz_1e21_V_per_m2": 1.02, "asymmetry": 0.56, "Vzz_axis": "at 90° to its shortest bond (to Zn)", "isotope": "67Zn", "quadrupole_coupling_size_MHz": 3.0, "highest_NQR_line_MHz": 0.853}}}, "ground_state": {"method": "r²SCAN", "program": "dft", "energy_above_hull_meV_per_atom": 4, "magnetic_order": "none"}, "notes_on_the_results": {"notes": ["At Zn1, a coarser mesh of k-points changes the gradient by 8%.", "At Zn2, a coarser mesh of k-points changes the gradient by 9%.", "At Y, Ag1, Ag2 and Ag3, a coarser mesh of k-points may change the gradient by up to a quarter, or by 0.04 × 10²¹ V/m² where it is small."]}, "run_times": {"this_property": ["r²SCAN single point with electric field gradients, 2 runs (13 atoms): 14 s (500 k-points) and 28 s (1,029 k-points) on 16 vCPUs (Intel Xeon)."]}}